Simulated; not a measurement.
{"material": "amorphous Nb₀.₆La₀.₄O₂.₁ on GaN", "family": "amorphous insulators on GaN and silicon carbide", "design": {"channel": "GaN", "host": "Nb", "guest": "La", "share": 0.4, "nitrogen": 0}, "what": "one cell of amorphous Nb₀.₆La₀.₄O₂.₁", "formula": "La12Nb18O63", "method": "Quenched from the melt with the learned potential PET-MAD, which also gave the vibrations, and relaxed with its cell in r²SCAN (our DFT code). The gap with vibrations is from one snapshot, so its difference from the gap at rest is noisy. A gap is at Γ. It passes over one filled level for every 20 anions, and up to as many empty ones that are spread over fewer than ten atoms. The number of empty levels that are passed over is 0 in r²SCAN, 0 in HSE06, and in dielectric-dependent PBE0 0 at rest and 1 in the snapshot. So those four gaps may not all end on the same level. With no empty level passed over in each, and the same filled ones, the gaps would be 3.55, 4.59, 5.33 and 4.93 eV. Our DFT code is version 0.2.0, and VASP is version 6.6.1, in our patched build r10. PET-MAD gives forces in two ways, as the gradient of its energy and by a quicker direct prediction, which needn't agree with it. This cell was quenched with the gradient, and the glasses in the method's own check against measurements with the direct forces. The optical permittivity is from r²SCAN in VASP.", "check_against_measurements": {"summary": "Barriers for holes were compared with 18 photoemission values from three groups, mostly of simple oxides on GaN. A change of insulator within one group's values was 0.63 eV off, against 1.03 eV for predicting no change, but among the metal oxides alone it was hardly better than predicting no change. Barriers for electrons failed the same check (1.6 eV off, no better than no change), and oxynitrides, the interface's own dipole and the other properties are unchecked.", "properties": {"barrier for holes": {"bar": "missed, with an error in a change of 0.63 eV, where 0.5 was allowed and predicting no change gives 1.03", "least_change_taken_as_resolved": "0.65 eV"}}, "failed": {"barrier for electrons": "an error in a change of 1.63 eV, against a bar of 0.50 and 1.60 for predicting no change"}}, "known_limit": "Against 12 measured cases on GaN and SiC, ten of this method's conduction edges were within about 0.8 eV, as often high as low. MgO's was about 3 eV too low, and that of an oxide of Al and Ti 1.5 eV too high. So a change in the barrier for electrons between insulators was no better than predicting none.", "caveats": ["By our own rule, a cell is partly crystallised if its cations' strongest Bragg peak is over half a perfect crystal's. Glassy ones have 0.15 to 0.4 of it, and some lie between.", "The hybrid's gaps of these glasses can miss those of real films by about 2 eV either way. Silica's is 9.9 eV against a measured 8.9 (Afanas'ev and Stesmans, 2000), and MgO's barriers on GaN are 2.3 eV for holes and 0.1 for electrons, against a measured 1.2 and 2.8 (Supardan and colleagues, 2019)."], "quench_ps": 13.8, "partly_crystallised": false, "density_g_cm3": 4.885, "optical_permittivity_zz": 4.057, "gap_ev": {"r2scan": 3.551, "hse06": 4.593, "dielectric_dependent_pbe0": 5.326, "dielectric_dependent_pbe0_with_vibrations": 5.116}, "cations": {"La": {"anions_around": 7.583, "median_bond_angstrom": 2.517}, "Nb": {"anions_around": 5.444, "median_bond_angstrom": 1.949}}, "largest_force_left_ev_angstrom": 0.052, "structure_from_learned_potential": {"lattice_angstrom": [[11.506, 0.0, 0.0], [0.0, 11.506, 0.0], [0.0, 0.0, 11.506]], "sites_fractional": [["O", 0.5022, 0.0337, 0.3344], ["La", 0.4473, 0.2181, 0.0638], ["O", 0.9434, 0.8457, 0.2526], ["O", 0.1128, 0.6912, 0.3343], ["O", 0.4369, 0.5959, 0.2828], ["O", 0.316, 0.6929, 0.4524], ["O", 0.6512, 0.2559, 0.692], ["O", 0.6797, 0.7481, 0.7318], ["La", 0.2511, 0.4889, 0.5286], ["Nb", 0.4976, 0.6447, 0.4418], ["Nb", 0.5055, 0.9804, 0.9197], ["Nb", 0.5243, 0.7334, 0.7518], ["O", 0.5135, 0.1246, 0.8565], ["O", 0.9364, 0.6508, 0.833], ["O", 0.4939, 0.3969, 0.7931], ["Nb", 0.239, 0.8254, 0.4033], ["Nb", 0.9634, 0.9199, 0.5837], ["La", 0.7454, 0.7576, 0.3309], ["O", 0.4241, 0.4177, 0.1044], ["O", 0.7969, 0.3914, 0.5139], ["O", 0.8832, 0.6062, 0.3722], ["O", 0.0039, 0.4354, 0.2239], ["O", 0.2571, 0.417, 0.3266], ["La", 0.1193, 0.2542, 0.2539], ["O", 0.2441, 0.5244, 0.7321], ["Nb", 0.8801, 0.4907, 0.8475], ["Nb", 0.3593, 0.1155, 0.3876], ["La", 0.7949, 0.3056, 0.0942], ["O", 0.8895, 0.7875, 0.5072], ["O", 0.2345, 0.0779, 0.6921], ["O", 0.7204, 0.5085, 0.8005], ["O", 0.3056, 0.2823, 0.8877], ["La", 0.8329, 0.8342, 0.8205], ["La", 0.1942, 0.9317, 0.8648], ["O", 0.6413, 0.5775, 0.4083], ["Nb", 0.6429, 0.097, 0.3015], ["O", 0.4812, 0.6397, 0.8707], ["O", 0.9902, 0.2326, 0.0597], ["Nb", 0.1102, 0.611, 0.7751], ["O", 0.0861, 0.8941, 0.0421], ["O", 0.0431, 0.5003, 0.4657], ["O", 0.8145, 0.1008, 0.1096], ["O", 0.72, 0.7882, 0.1284], ["O", 0.0218, 0.6631, 0.1095], ["Nb", 0.8995, 0.4225, 0.389], ["O", 0.777, 0.3946, 0.2816], ["O", 0.01, 0.0641, 0.5241], ["O", 0.3585, 0.9924, 0.983], ["O", 0.1882, 0.7297, 0.8439], ["O", 0.2345, 0.5936, 0.1211], ["Nb", 0.331, 0.4992, 0.2105], ["O", 0.2017, 0.1615, 0.4331], ["Nb", 0.0715, 0.8036, 0.1774], ["La", 0.8375, 0.1994, 0.594], ["O", 0.9725, 0.2793, 0.4083], ["O", 0.5578, 0.7876, 0.4059], ["O", 0.6059, 0.2331, 0.2189], ["O", 0.105, 0.8418, 0.4939], ["O", 0.0629, 0.0637, 0.1955], ["O", 0.6571, 0.8961, 0.9245], ["O", 0.4729, 0.6744, 0.6128], ["La", 0.6087, 0.3735, 0.4179], ["Nb", 0.7272, 0.9384, 0.0819], ["O", 0.7256, 0.9629, 0.2615], ["O", 0.4403, 0.2108, 0.4859], ["La", 0.1006, 0.2828, 0.8817], ["La", 0.4109, 0.2314, 0.7082], ["Nb", 0.0113, 0.6668, 0.4575], ["O", 0.3337, 0.1798, 0.2406], ["Nb", 0.1426, 0.1654, 0.5957], ["O", 0.2222, 0.8571, 0.2452], ["O", 0.0244, 0.8833, 0.7263], ["O", 0.871, 0.9315, 0.9945], ["Nb", 0.6521, 0.3553, 0.8204], ["O", 0.1247, 0.5073, 0.9228], ["O", 0.6224, 0.3087, 0.9761], ["Nb", 0.073, 0.5051, 0.0916], ["O", 0.8241, 0.3228, 0.8603], ["O", 0.9962, 0.448, 0.7486], ["O", 0.0683, 0.0823, 0.9163], ["O", 0.8277, 0.9813, 0.6489], ["O", 0.185, 0.3779, 0.0961], ["La", 0.3452, 0.4927, 0.9128], ["O", 0.0205, 0.2162, 0.6912], ["O", 0.4527, 0.8816, 0.7904], ["Nb", 0.982, 0.062, 0.0609], ["O", 0.3203, 0.9588, 0.4482], ["O", 0.4498, 0.4754, 0.4911], ["O", 0.2329, 0.3008, 0.6196], ["O", 0.5761, 0.0295, 0.0766], ["O", 0.9175, 0.4695, 0.0084], ["O", 0.0796, 0.6517, 0.6175], ["O", 0.702, 0.1641, 0.434]]}, "structure_after_r2scan": {"lattice_angstrom": [[11.78, 0.2, -0.121], [0.2, 11.509, 0.598], [-0.121, 0.598, 10.935]], "sites_fractional": [["O", 0.513, 0.0378, 0.3494], ["La", 0.4514, 0.236, 0.0547], ["O", 0.9712, 0.7919, 0.271], ["O", 0.1355, 0.6687, 0.3532], ["O", 0.3688, 0.5756, 0.3112], ["O", 0.317, 0.6953, 0.5042], ["O", 0.6298, 0.2727, 0.6754], ["O", 0.7203, 0.7402, 0.8105], ["La", 0.2164, 0.5047, 0.5124], ["Nb", 0.4781, 0.6266, 0.4577], ["Nb", 0.5286, 0.992, 0.9003], ["Nb", 0.5751, 0.7442, 0.7541], ["O", 0.4805, 0.1414, 0.848], ["O", 0.9394, 0.6473, 0.8045], ["O", 0.4981, 0.4311, 0.7866], ["Nb", 0.2422, 0.821, 0.4057], ["Nb", 0.9752, 0.8991, 0.6013], ["La", 0.6933, 0.7326, 0.2921], ["O", 0.3995, 0.4372, 0.1057], ["O", 0.7933, 0.3803, 0.5276], ["O", 0.8493, 0.6115, 0.3739], ["O", 0.9727, 0.4269, 0.214], ["O", 0.235, 0.3895, 0.3396], ["La", 0.1074, 0.2482, 0.2649], ["O", 0.221, 0.52, 0.726], ["Nb", 0.8721, 0.4922, 0.8057], ["Nb", 0.369, 0.1103, 0.3862], ["La", 0.7939, 0.3177, 0.0963], ["O", 0.8916, 0.7958, 0.5107], ["O", 0.2342, 0.0502, 0.6954], ["O", 0.7173, 0.5165, 0.7468], ["O", 0.3169, 0.3161, 0.8905], ["La", 0.8708, 0.8225, 0.8986], ["La", 0.2261, 0.9109, 0.8742], ["O", 0.61, 0.5557, 0.397], ["Nb", 0.6554, 0.098, 0.3078], ["O", 0.493, 0.6677, 0.8721], ["O", 0.991, 0.2265, 0.0505], ["Nb", 0.1057, 0.6364, 0.7645], ["O", 0.0829, 0.877, 0.0342], ["O", 0.0181, 0.5061, 0.4519], ["O", 0.7731, 0.121, 0.1709], ["O", 0.7566, 0.8134, 0.096], ["O", 0.9844, 0.6702, 0.074], ["Nb", 0.8871, 0.4206, 0.3957], ["O", 0.7636, 0.3987, 0.284], ["O", 0.009, 0.0547, 0.541], ["O", 0.4029, 0.9216, 0.965], ["O", 0.2238, 0.7064, 0.8462], ["O", 0.1816, 0.6111, 0.1318], ["Nb", 0.2898, 0.4881, 0.2111], ["O", 0.2086, 0.1509, 0.442], ["Nb", 0.0935, 0.7603, 0.1736], ["La", 0.8476, 0.1838, 0.6199], ["O", 0.9706, 0.2772, 0.4307], ["O", 0.506, 0.7564, 0.3493], ["O", 0.5897, 0.2433, 0.2397], ["O", 0.1078, 0.8576, 0.4763], ["O", 0.0842, 0.0526, 0.2113], ["O", 0.6947, 0.9637, 0.9114], ["O", 0.5458, 0.6852, 0.6022], ["La", 0.6046, 0.3548, 0.4299], ["Nb", 0.7346, 0.9779, 0.0878], ["O", 0.7021, 0.9373, 0.2691], ["O", 0.4374, 0.2105, 0.4852], ["La", 0.1257, 0.3059, 0.8549], ["La", 0.407, 0.2827, 0.6857], ["Nb", 0.9848, 0.6801, 0.4298], ["O", 0.3296, 0.1795, 0.2308], ["Nb", 0.1395, 0.1508, 0.6017], ["O", 0.227, 0.8371, 0.2303], ["O", 0.0567, 0.8325, 0.7446], ["O", 0.8858, 0.0018, 0.0132], ["Nb", 0.6489, 0.3689, 0.8003], ["O", 0.1011, 0.5126, 0.9107], ["O", 0.6259, 0.3179, 0.9719], ["Nb", 0.0386, 0.5115, 0.0756], ["O", 0.8146, 0.327, 0.8424], ["O", 0.9849, 0.4405, 0.7169], ["O", 0.1487, 0.0917, 0.943], ["O", 0.86, 0.9578, 0.6924], ["O", 0.1672, 0.3963, 0.1076], ["La", 0.3526, 0.5283, 0.8921], ["O", 0.0237, 0.1912, 0.7152], ["O", 0.5259, 0.9029, 0.7558], ["Nb", 0.0321, 0.0657, 0.0556], ["O", 0.3245, 0.9496, 0.4365], ["O", 0.4329, 0.4628, 0.5282], ["O", 0.2085, 0.2953, 0.6318], ["O", 0.5758, 0.0428, 0.07], ["O", 0.8952, 0.4758, 0.9847], ["O", 0.0715, 0.6552, 0.5927], ["O", 0.7169, 0.1472, 0.4478]]}, "run_times": ["r²SCAN and HSE06 on the channel's crystal in our DFT code (4 atoms): 11 s on 16 vCPUs (Intel Xeon).", "melt and quench of the insulator on the channel with PET-MAD, 10 runs (276 atoms): 836 to 1,440 s each on 16 vCPUs (AMD EPYC, Intel Xeon).", "r²SCAN relaxation of the stack in our DFT code, 10 runs (366 atoms): 447 to 1,563 s each on 16 vCPUs (AMD EPYC, Intel Xeon).", "melt, quench and vibrations of the glass with PET-MAD, on its energy's gradient, 6 runs (93 atoms): 2,427 to 3,972 s each on 4 vCPUs (AMD EPYC).", "r²SCAN relaxation of the glass in our DFT code, 6 runs (93 atoms): 276 to 572 s each on 16 vCPUs (AMD EPYC).", "levels of the glass in our DFT code, once with HSE06 and twice with dielectric-dependent PBE0, 6 runs (93 atoms): 228 to 633 s each on 16 vCPUs (AMD EPYC, Intel Xeon)."]}